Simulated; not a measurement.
{"formula": "Co3O4", "space_group": "Fd-3m", "property": "band gap", "method": {"name": "HSE06, without phonons or spin–orbit coupling", "program": "dft", "known_error": "In our tests on 44 magnetic insulators of 3d metals, HSE06 missed the measured gap, mostly an edge of absorption, by 0.7 eV on average, and was usually too wide."}, "notes": ["Whether the gap is direct is judged in the zone of the magnetic cell, which is twice as large as the crystal's primitive cell and folds its bands.", "Excitations within a partly filled d shell can absorb light far below this gap.", "The remaining notes are on the crystal's structure and ground state.", "r²SCAN+U can choose the wrong magnetic order, or give one to a crystal that really has none."], "values": {"band_gap_eV": 3.39, "gap_type": "indirect", "least_direct_gap_eV": 3.47, "sizes_of_the_largest_moments_within_atomic_spheres_μB": {"Co": 2.48}}, "measured": ["Measured: ordered moment 3.26 μB (spinel, for Co, 4.2 K, Co2+ on tetrahedral A sites).", "Measured: ordered moment 3.02 μB (normal spinel, for Co).", "Measured: ordered moment 3.25 μB (for Co, 4.2 K, Co2+ site)."], "structure": {"origin_choice": 2, "cell": {"a": 8.084}, "sites": [["Co", "8a", 0.125, 0.125, 0.125], ["Co", "16d", 0.5, 0.5, 0.5], ["O", "32e", 0.2639, 0.2639, 0.2639]], "relaxed_in": "r²SCAN+U (U = 2.3 eV on Co)", "starting_structure": "a measured one from the Crystallography Open Database"}, "ground_state": {"method": "r²SCAN+U", "program": "dft", "energy_above_hull_meV_per_atom": 0, "band_gap_eV": 2.38, "magnetic_order": "antiferromagnetic"}, "run_times": {"this_property": ["HSE06 single point with band energies (28 atoms, 32 k-points, bands at 1 k-point, spin-polarised): 2.6 min on 16 vCPUs (AMD EPYC)."]}}